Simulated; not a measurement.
{"formula": "ZnGeO3", "space_group": "R-3", "property": "point defect", "of": {"defect": "interstitial Zn"}, "method": {"name": "r²SCAN supercell at one k-point, searched from several starting structures in PBEsol, relaxed in VASP, given its energies by single points in our DFT code, corrected for its size, and set against HSE06's band edges", "program": "VASP 6.6.1 for the supercells' structures, with our DFT code for their energies, our DFT code for the band edges and the permittivity, and pydefect 0.10.1 for the correction", "known_error": "This sort of defect wasn't checked systematically, but donors' levels deeper than 0.1 eV were 0.4 eV from measured ones on average, and anion vacancies' 0.6 eV; formation energies were 0.5 eV off for Schottky and Frenkel pairs, nearly all in halides, and a like calculation of neutral oxygen vacancies was 0.8 eV off. All those tests but the oxygen vacancies' had VASP's energies for the supercells, and not our DFT code's. The cells weren't relaxed again in our DFT code, which would usually change the energies only slightly."}, "notes": ["Charges from +2 to 0 were calculated, in a supercell of 80 atoms whose images lie 9.9 Å apart. There, at one mean-value k-point, away from Γ, VASP relaxed six defect structures with PBEsol, and then, with r²SCAN, the best at each charge that the defect held. A relaxation stops, often at its first step in the second functional, once it is predicted to gain under 4 meV more in the first or 8 meV in the second, and that gain is counted. One that runs out of steps may have up to 50 meV left. The size correction (after Kumagai and Oba) uses a static permittivity of 11.9 to 18.6 by axis.", "Only its likeliest places were calculated, so a lower one may have been missed. Only the nearest neighbours are listed, so longer bonds may be left out. HSE06 often makes so wide a gap too narrow, by a few tenths of an eV or, in the widest, by over 2 eV, so levels may lie further from one edge or both than is given, and one just inside the true gap may be missed. The edges' error also passes into the formation energies of charged states, and of those with a shallow or localised carrier.", "The remaining notes are on the crystal's structure and ground state.", "The gap in r²SCAN is typically 20 to 30% too narrow, by our tests."], "caution": "Some of these results are doubtful; see the notes after them.", "values": {"host_band_gap_eV": 4.42, "stable_charges": [2, 1, 0], "further_charges_may_be_stable": true, "transition_levels": [{"charges": "+2/+1", "above_valence_band_eV": 4.35, "below_conduction_band_eV": 0.07, "kind": "shallow donor"}, {"charges": "+1/0", "above_valence_band_eV": 4.4, "below_conduction_band_eV": 0.02, "kind": "shallow donor"}], "formation_energy_with_fermi_level_at_valence_band_top_eV": {"+2": -4.06, "+1": 0.29, "0": 4.69}, "formation_energy_with_fermi_level_in_mid_gap_eV": 0.36, "growth_for_these_energies": {"favours_the_defect": "most", "chemical_potentials_from_elements_at_0_K_eV": {"Zn": -0.68}, "in_equilibrium_with": ["the phases into which the crystal would decompose, in its place", "elemental Ge", "solid Zn₂GeO₄ from Alexandria"]}, "opposite_growth": {"chemical_potentials_from_elements_at_0_K_eV": {"Zn": -2.31}, "in_equilibrium_with": ["the phases into which the crystal would decompose, in its place", "O₂ gas at 1000 K and 1 bar", "solid GeO₂ from the Materials Project"], "adds_to_formation_energy_eV": 1.63}}, "structure": {"cell": {"a": 4.966, "c": 13.852}, "sites": [["Zn", "6c", 0, 0, 0.1326], ["Ge", "6c", 0, 0, 0.3437], ["O", "18f", 0.015, 0.3765, 0.9237]], "relaxed_in": "r²SCAN", "starting_structure": "a calculated one from the Materials Project"}, "ground_state": {"method": "r²SCAN", "program": "our DFT code", "energy_above_hull_meV_per_atom": 16, "magnetic_order": "none"}, "notes_on_the_results": {"notes": ["Aligned by the mean electrostatic potential, HSE06's valence-band top lies 0.91 eV below r²SCAN's, and its conduction-band bottom 0.33 eV above r²SCAN's, whose gap is 3.18 eV with the supercell's settings. Unless it is said below, a deep level stays put while those edges move, so its depth changes by that edge's shift.", "The formation energies and levels are from single points in our DFT code with r²SCAN, at the same k-point, on the structures that VASP relaxed: the perfect cell's and the defect's at a charge of +2. The elements' energies are our DFT code's too, as the chemical potentials are. The structures, the spins, the orbitals that decide which states count and the band masses are VASP's. So are r²SCAN's own gap and band edges above.", "The level (+2/+1) is shallow: no deeper state of its electron was found by a search that began in PBEsol, and a hydrogen-like model with a calculated band mass of 0.26 free-electron masses binds it by roughly 0.074 eV. The level (+1/0) is shallow: no deeper state of its electron was found by a search that began in PBEsol, and a hydrogen-like model with a calculated band mass of 0.26 free-electron masses binds it by roughly 0.019 eV.", "At a charge of +2, it has 6 O at 2.06 Å and 2 Ge at 2.49 Å.", "These energies put the crystal 16 meV per atom above its competing phases of other formulas, which is within the functional's error, so it is taken as level with them, which narrows the chemical potentials' range or fixes them. From its element at 0 K, whatever else that would form, it costs 0.68 eV less.", "No run was made at a negative charge, since the search stops where PBEsol shows no level of the defect's own for more electrons, so such a state isn't ruled out.", "O₂ is taken as no richer than at 1000 K and 1 bar, and all else is at 0 K. With the Fermi level less than 2.03 eV above the valence-band top its energy is below zero, so it would form until it had pushed the Fermi level back.", "The remaining notes are on the crystal's structure and ground state.", "Learned potentials relaxed some other structures of this formula and put them higher, and DFT didn't calculate them, so one may still be lower."]}, "run_times": {"this_property": ["Our DFT code, r²SCAN single point, 3 runs: from 5 s (10 atoms, 98 k-points) to 23 s (80 atoms, 1 k-point) on 4 vCPUs (Intel Xeon), summing to 48 s.", "Our DFT code, HSE06 single point with band energies (10 atoms, 4×4×4 k-mesh, bands at 1 k-point): 23 s on 16 vCPUs (AMD EPYC).", "Our DFT code, r²SCAN single point with band energies (10 atoms, 6×6×6 k-mesh, bands at 4 k-points): 7 s on 4 vCPUs (Intel Xeon Platinum 8175M).", "Our DFT code, r²SCAN DFPT Γ-point phonons, permittivity and Born charges with their ground state (10 atoms, 98 k-points, further k-points of its own for the field's response): 24 s on 4 vCPUs (AMD EPYC).", "pydefect, finite-size charge corrections, 8 runs: 2 to 4 s each on 4 vCPUs (AMD EPYC), summing to 24 s.", "Its runs, timed or not, include those on the perfect crystal, and any on an element, but not those behind its hull of competing phases."]}}